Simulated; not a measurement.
{"formula": "BaAu6In4", "space_group": "P-6", "property": "relaxed structure and formation energy", "method": {"name": "r²SCAN", "program": "dft", "known_error": "On alloys and other crystals with few anions or none in our tests, it missed measured formation enthalpies by 0.05 eV per atom and volumes by 1.5% on average. Its competing phases and elements may have used any of our builds. Put on one zero, their energies agreed within 0.13 meV per atom in nine of ten, but about one magnetic run in fifty ended in another state."}, "notes": ["A learned potential took the relaxation's first steps, and DFT finished it. No distortion of lower symmetry was looked for, except any that an order of spins or orbitals brings, so the crystal may be unstable against one.", "The values with spin–orbit coupling rest on a further run, with no atom moved. All the others leave it out.", "The hull is built from a list of measured and predicted phases of these elements, in the same method. Most of those were relaxed by a learned potential and then loosely by DFT, which in a few left the potential's cell as it was.", "In our tests the cohesive energies of 22 transition metals missed by 0.4 eV per atom on average, and a compound carries its elements' errors in proportion.", "The states at the Fermi level are averaged over about 0.1 eV.", "A label such as Au1 counts that element's sites, in the structure's order.", "The formation energy is relative to bcc Ba, fcc Au and tetragonal In.", "Our list of phases has no other structure of this formula, so none was compared."], "structure": {"cell": {"a": 7.848, "c": 4.626}, "sites": [["Ba", "1a", 0, 0, 0], ["Au", "3j", 0.4835, 0.0949, 0], ["Au", "3k", 0.1328, 0.4011, 0.5], ["In", "1c", "1/3", "2/3", 0], ["In", "3k", 0.4049, 0.2825, 0.5]], "relaxed_in": "r²SCAN", "before_relaxation": {"source": "a calculated one from the Alexandria database", "space_group": "P-6", "cell": {"a": 7.891, "c": 4.717}, "sites": [["Ba", "1a", 0, 0, 0], ["Au", "3j", 0.4924, 0.0923, 0], ["Au", "3k", 0.1337, 0.4031, 0.5], ["In", "1c", "1/3", "2/3", 0], ["In", "3k", 0.4009, 0.2761, 0.5]]}}, "values": {"formation_energy_eV_per_atom": -0.414, "energy_above_hull_meV_per_atom": 34, "cohesive_energy_eV_per_atom": 3.34, "band_gap_eV": 0.0, "states_at_fermi_level_per_eV_per_atom": 0.44, "unenhanced_sommerfeld_coefficient_mJ_per_K2_per_mol_of_atoms": 1.05, "density_g_per_cm3": 11.97, "volume_Å3_per_atom": 22.43, "magnetic_order": "none", "formation_energy_with_spin_orbit_eV_per_atom": -0.416, "band_gap_with_spin_orbit_eV": 0.0, "states_at_fermi_level_with_spin_orbit_per_eV_per_atom": 0.43, "dimensions_of_bonding": 3, "is_polar": false, "nearest_neighbours_Å": {"Au–In": 2.72, "Ba–Au": 3.48}, "neighbours": {"Ba": "9 Au (3 at 3.48 and 6 at 3.61 Å) and 6 In at 3.65 Å", "Au1": "5 In (2 at 2.89, 1 at 2.95 and 2 at 2.97 Å), 4 Au (2 at 2.89 and 2 at 2.94 Å) and 1 Ba at 3.48 Å", "Au2": "5 In at 2.72 to 3.06 Å, 4 Au (2 at 2.89 and 2 at 3.26 Å) and 2 Ba at 3.61 Å", "In1": "9 Au (3 at 2.95 and 6 at 2.98 Å)", "In2": "7 Au at 2.72 to 3.06 Å, 2 In at 3.27 Å and 2 Ba at 3.65 Å"}, "lowest_mixture_of_other_formulas": [{"formula": "BaAu5In2", "space_group": "Pnma", "share_of_atoms": 0.485, "formation_energy_eV_per_atom": -0.493, "structure_is_by_analogy": true}, {"formula": "AuIn", "space_group": "Cmcm", "share_of_atoms": 0.303, "formation_energy_eV_per_atom": -0.28, "structure_is_from": "our own calculations"}, {"formula": "BaAu3In3", "space_group": "Pmmn", "share_of_atoms": 0.212, "formation_energy_eV_per_atom": -0.584, "structure_is_by_analogy": true}], "energy_above_that_mixture_meV_per_atom": 34}, "notes_on_the_results": {"notes": ["The relaxed crystal is itself among the listed phases, one from Alexandria.", "No lower state came from starting with parallel or opposed spins."]}, "run_times": {"relaxation_and_ground_state": ["The learned potential PET-MAD, first guess at the structure, which DFT may not use (11 atoms): 20 s on 4 vCPUs (AMD EPYC).", "r²SCAN single point, 8 runs (11 atoms): from 17 s (200 k-points, light settings) to 43 s (539 k-points) on 4 vCPUs (AMD EPYC), summing to 3.9 min.", "r²SCAN single point, 5 runs (spin-polarised, light settings): from 20 s (11 atoms, 200 k-points) to 65 s (22 atoms, 144 k-points) on 16 vCPUs (AMD EPYC), summing to 3.0 min.", "r²SCAN relaxation (11 atoms, 200 k-points, 6 steps): 17 s on 16 vCPUs (AMD EPYC).", "r²SCAN single point with band energies (11 atoms, 225 k-points, bands at 128 k-points): 29 s on 16 vCPUs (AMD EPYC).", "r²SCAN single point with density of states (11 atoms, 112 k-points, 896-point k-mesh for the density of states): 15 s on 16 vCPUs (AMD EPYC).", "r²SCAN+SOC single point with density of states (11 atoms, 112 k-points, 896-point k-mesh for the density of states): 59 s on 16 vCPUs (AMD EPYC).", "Together these used 97 vCPU-minutes."]}}